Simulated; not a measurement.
{"formula": "ZrTi2Ni4As4", "space_group": "Pm", "property": "orbital make-up of the electronic states", "method": {"name": "r²SCAN, with Löwdin's projections of the states", "program": "our DFT code", "known_error": "In our tests on 61 crystals, our DFT code and VASP agreed within 0.05 eV on a centre and 1 point on a share nine times in ten, but another choice of orbitals often changes a share by 10 to 60% of itself, and typically moves a centre by 0.1 eV, or by 0.3 for an early metal's d and 0.7 for a metal's p."}, "notes": ["Our DFT code projects the states on free atoms' orbitals, made orthogonal by Löwdin's method, and our own script averages over energy, so counts and shares are approximate.", "A shell's centre is the mean energy of the middle 80% of its filled states, over all its element's atoms, and its marks are the means around their 10% and 90% points. Its count includes its share of the bonds, so a formally empty shell has one too.", "Energies are from the Fermi level, and states are counted down to −12 eV, or −17 for Zr 4d, Ti 3d, As 4s and As 4p. A shell may have gaps between its marks, so its centre is a mean and needn't be a level. Weight in a distant band can pull a mark far out, and the centre too.", "Densities of states are of both spins, and are converged to about 5%, except beside narrow peaks and in dips. Those at the Fermi level are averaged over about 0.1 eV, so beside a steep edge they take in its tail.", "The rest of the states lies in shells that aren't named, such as most elements' outer s, or in no orbital, as between the atoms. Most metals' empty p shells aren't projected on, so their neighbours' counts and shares take in part of that weight."], "values": {"filled_shells": {"Zr 4d": {"electrons_per_atom": 3.2, "centre_eV": -3.09, "lower_mark_eV": null, "upper_mark_eV": -0.7}, "Ti 3d": {"electrons_per_atom": 3.0, "centre_eV": -2.36, "lower_mark_eV": -6.2, "upper_mark_eV": -0.5}, "Ni 3d": {"electrons_per_atom": 8.9, "centre_eV": -2.33, "lower_mark_eV": -4.2, "upper_mark_eV": -1.0}, "As 4s": {"electrons_per_atom": 1.6, "centre_eV": -12.29, "lower_mark_eV": -13.2, "upper_mark_eV": -8.9}, "As 4p": {"electrons_per_atom": 3.9, "centre_eV": -4.49, "lower_mark_eV": -6.5, "upper_mark_eV": -1.6}}, "states_at_the_fermi_level_per_eV_per_atom": 0.23, "mean_states_per_eV_per_atom_in_ranges_from_the_fermi_level": {"−1.5 to 0 eV": 0.69, "−0.3 to 0 eV": 0.2, "0 to 0.3 eV": 0.61, "0 to 1.5 eV": 0.72}, "shares_at_the_fermi_level_percent": {"Ti 3d": 42, "Ni 3d": 31, "Zr 4d": 11, "As 4p": 10, "As 4s": 1, "the rest": 4}, "states_at_the_fermi_level_per_eV_per_atom_of_its_element": {"Zr 4d": 0.29, "Ti 3d": 0.54, "Ni 3d": 0.2, "As 4s": 0.006, "As 4p": 0.066}}, "structure": {"cell": {"a": 6.33, "b": 3.722, "c": 7.055, "beta": 89.98}, "sites": [["Zr", "1a", 0, 0, 0], ["Ti", "1a", 0.4918, 0, 0.1438], ["Ti", "1b", 0.5422, 0.5, 0.5128], ["Ni", "1a", 0.406, 0, 0.7644], ["Ni", "1a", 0.8845, 0, 0.3797], ["Ni", "1b", 0.1712, 0.5, 0.2693], ["Ni", "1b", 0.6604, 0.5, 0.8834], ["As", "1a", 0.2581, 0, 0.4558], ["As", "1a", 0.7767, 0, 0.691], ["As", "1b", 0.2913, 0.5, 0.9369], ["As", "1b", 0.7759, 0.5, 0.2067]], "relaxed_in": "r²SCAN", "starting_structure": "a calculated one from the Open Quantum Materials Database"}, "ground_state": {"method": "r²SCAN", "program": "our DFT code", "energy_above_hull_meV_per_atom": 29, "magnetic_order": "none"}, "notes_on_the_results": {"notes": ["Part of Zr 4d lies far down, among the s bands, which pull its lower mark down to −8.2 eV, so that isn't given as a value.", "Within 1.5 eV of the Fermi level the density of states, per eV and atom and averaged over about 0.1 eV, is highest (1.15) at the lower end of that range. Within 1.5 eV of the Fermi level it is lowest (0.20) at −0.10 eV."]}, "run_times": {"this_property": ["Our DFT code, r²SCAN single point with density of states (11 atoms, 300 k-points, 1,980-point k-mesh for the density of states): 1.8 min on 16 vCPUs (AMD EPYC)."]}}